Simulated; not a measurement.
{"property": "migration barrier of a dopant or an impurity", "host": "SiGe", "host_structure": "ordered zinc-blende", "guest": "P", "defect": "interstitial P", "charge": 1, "unpaired_electrons": 0, "choice_of_charge": "A rough first look in r²SCAN tried the charges +3, +1, 0 and −1. This one was taken as the lowest of those over part of the gap. It needn't be the stable one at a given Fermi level.", "definition": "The highest point of the lowest path that was found on which the guest can travel without end in at least one direction, counted from the defect's lowest form (a form is a relaxed local minimum), at a fixed charge and spin. As for diffusion in equilibrium, the path needn't pass through that form, though a guest that starts there has to get out of it first. The guest may take a host atom's site while that atom stays beside it (within 3.3 Å for the lowest form, unless the path has a lower one, and about 4.7 Å on the way, or 0.3 Å more in the larger cell). It leaves out the energy to form the defect, and any trapping at others.", "method": "Plane-wave PAW DFT in our DFT code, on the host's r²SCAN lattice, with the supercell fixed and all atoms free. Forms were relaxed from many starts and joined by climbing-image elastic bands, in r²SCAN at 420 eV, in 64 sites with 2×2×2 k-points. The search then went on from its low forms and hops in 216 sites with one mean-value k-point. In all it took 146 relaxations and 101 bands in r²SCAN. r²SCAN's barrier is from single points on the deciding structures, at 520 eV with 2×2×2 k-points. HSE06's adds to each of those the change from r²SCAN to HSE06 in the 64-site cell, where both relaxed the forms and the bands. HSE06 had no search of its own. The barrier has no spin polarisation. Single points at 420 eV, with the searches' k-points, then tested the lowest form and the highest saddle against r²SCAN's triplet and, if that lay under 2.5 eV above, against a start with opposite spins. Warnings about magnetism can come from those. A charged cell has a uniform background, and no correction, which would nearly cancel in a barrier. There is no zero-point, thermal, spin–orbit or added dispersion term.", "known_errors": "Against measured barriers of interstitials, r²SCAN missed 13 in covalent semiconductors, mostly silicon, by 0.11 eV on average (at worst 0.75 too low); 5 of H, Li and He in TiO₂, SnO₂ and In₂O₃ by 0.42 eV on average (at worst 1.15 too low); and 10 loosely measured ones, most in nitrides, by 0.43 eV on average (at worst 1.15 too low). HSE06 did about as well. None was of a halogen or in HfO₂, ZrO₂ or Al₂O₃, and a measured barrier can include trapping or be along a harder direction. The search can miss a lower form or path. A second one, with other random starts and twice the effort, moved 3 of 97 barriers by over 0.1 eV. VASP, on the same structures, came within 0.02 eV of 18 r²SCAN barriers of closed-shell defects in hosts with a gap, on average, and 0.11 at worst.", "migration_barrier_eV": {"r2SCAN": 0.45, "HSE06": 0.47}, "r2SCAN_barrier_is_for_travel": "in all three dimensions", "directions": {"about": "These are r²SCAN's as relaxed, and those by extent count from form A. Directions and planes are in the conventional cell, and stand for their equivalents, which together may span more dimensions than one path does. All but the lowest had a lighter search, and so are upper bounds.", "r2SCAN_barriers_by_extent_of_travel_eV": {"in all three dimensions": 0.44}}, "path": {"about": "Structures and energies here are r²SCAN's as relaxed, before the final single points, and energies count from form A. A letter stands for all of a form's copies by symmetry, and a hop may be taken either way. Up to five of the lowest forms are listed, with those on the path. Other atoms than those named may lie well off their sites.", "forms": {"A": {"r2SCAN_energy_eV": 0.0, "is": "P between the sites. Nearest to the guest are 1 Ge at 2.21 Å and 2 Si at 2.24 to 2.26 Å."}, "B": {"r2SCAN_energy_eV": 0.07, "is": "P between the sites. Nearest to the guest are 1 Si at 2.12 Å and 2 Ge at 2.35 Å."}, "C": {"r2SCAN_energy_eV": 0.07, "is": "P between the sites. Nearest to the guest are 3 Si at 2.34 to 2.36 Å and 3 Ge at 2.49 to 2.52 Å."}, "D": {"r2SCAN_energy_eV": 0.19, "is": "P 0.6 Å from a site of Ge, with a displaced Ge atom 2.4 Å from it. Nearest to the guest are 3 Si at 2.29 to 2.33 Å and 1 Ge at 2.37 Å."}, "E": {"r2SCAN_energy_eV": 0.26, "is": "P 1.0 Å from a site of Si, with a displaced Si atom 2.2 Å from it. Nearest to the guest are 1 Si at 2.23 Å and 3 Ge at 2.35 to 2.47 Å."}, "F": {"r2SCAN_energy_eV": 0.35, "is": "P 0.9 Å from a site of Ge, with a displaced Ge atom 2.3 Å from it. Nearest to the guest are 3 Si at 2.26 to 2.36 Å and 1 Ge at 2.32 Å."}}, "hops": [{"hop": 1, "between": ["A", "F"], "largest_moves": "Ge by 1.3 Å and P by 0.7 Å", "r2SCAN_energies_along_it_eV": [0.0, 0.03, 0.24, 0.44, 0.35], "is_the_highest": true}, {"hop": 2, "between": ["A", "B"], "largest_moves": "P by 1.0 Å", "r2SCAN_energies_along_it_eV": [0.0, 0.04, 0.03, 0.09, 0.07]}, {"hop": 3, "between": ["B", "B"], "largest_moves": "P by 1.1 Å and Si by 1.0 Å", "r2SCAN_energies_along_it_eV": [0.04, 0.12, 0.35, 0.35, 0.39, 0.15, 0.04]}], "a_sequence_of_hops_that_repeats": [1, 1, 2, 3, 2], "at_the_highest_saddle": "Nearest to the guest are 2 Si at 2.23 to 2.33 Å, 1 Ge at 2.31 Å and 1 Si at 2.59 Å."}, "r2SCAN_as_relaxed_by_sites_in_the_supercell_eV": {"64": 0.45, "216": 0.44, "64, for the larger cell's form and saddle": 0.45}, "structures": {"about": "The cells are the host's r²SCAN ones. The atoms are those within 4.5 Å of the guest, in Å from it, as r²SCAN relaxed them. The saddle needn't lie beside the lowest form.", "space_group": "F-43m (216)", "conventional_cell_ang": [[5.545, 0.0, 0.0], [0.0, 5.545, 0.0], [0.0, 0.0, 5.545]], "supercell_ang": [[0.0, 0.0, 16.635], [16.635, 0.0, 0.0], [0.0, 16.635, 0.0]], "lowest_form": ["P 0.00 0.00 0.00", "Ge -2.08 -0.45 -0.61", "Si 0.43 -2.02 0.86", "Si 0.38 0.90 -2.04", "Ge 1.67 -0.55 2.31", "Ge 1.66 2.38 -0.61", "Si 2.95 0.88 0.81", "Si -2.98 1.05 0.93", "Ge -1.25 2.22 2.15", "Si 0.15 0.84 3.56", "Si 0.15 3.64 0.77", "Ge 1.64 -3.38 -0.64", "Ge 1.61 -0.57 -3.43", "Si 2.97 -1.92 -1.99", "Si -2.82 -2.04 -2.12", "Ge -1.24 -3.24 2.14", "Ge -1.27 2.20 -3.30", "Ge 4.32 -0.51 -0.58"], "highest_saddle": ["P 0.00 0.00 0.00", "Si 0.80 -1.93 0.78", "Ge -1.53 0.09 -1.73", "Si -1.98 0.96 0.76", "Si 0.71 1.10 -2.24", "Ge 2.18 -0.47 2.08", "Ge -0.65 2.44 2.08", "Ge 2.13 2.38 -0.78", "Si 0.72 0.95 3.39", "Si 3.47 0.93 0.61", "Si 0.70 3.76 0.59", "Si -2.34 -2.00 -2.38", "Ge -0.74 -3.26 2.02", "Ge 2.07 -3.22 -0.80", "Ge -3.46 -0.49 1.98", "Ge 2.03 -0.45 -3.55", "Ge -3.39 2.24 -0.89", "Si -2.08 -1.85 3.40", "Si 3.45 -1.82 -2.17", "Ge -0.67 2.43 -3.70"]}, "warnings_in_any_run_including_those_set_aside": {"cutoff_below_recommended": "The cutoff of 420 eV is below the recommended 500 eV.", "lost_moment": "An atom or the cell lost its initial magnetic moment.", "neb_end_point": "The last end point is at least 0.019 eV higher than another geometry on the same side of the energy maximum, so the barrier from this end point is underestimated."}, "run_times": ["a first look at one charge, with several r²SCAN relaxations side by side, in our DFT code (65 atoms): 735 s on 16 vCPUs (AMD EPYC).", "a stretch of the search, which is many r²SCAN relaxations and elastic bands, in our DFT code, 7 runs (65 to 217 atoms): 1,111 to 6,998 s each on 16 vCPUs (AMD EPYC).", "r²SCAN single point, in our DFT code, 2 runs (65 atoms): 50 to 55 s each on 16 vCPUs (AMD EPYC).", "r²SCAN single point, at the higher cutoff and on the finer mesh, in our DFT code, 6 runs (217 atoms): 306 to 397 s each on 16 vCPUs (AMD EPYC).", "relaxations in r²SCAN and then in HSE06, in our DFT code, 3 runs (65 atoms): 194 to 310 s each on 16 vCPUs (AMD EPYC).", "elastic bands in r²SCAN and then in HSE06, with their ends' relaxations, in our DFT code, 3 runs (65 atoms): 788 to 1,314 s each on 16 vCPUs (AMD EPYC).", "HSE06 single point, in our DFT code (65 atoms): 130 s on 16 vCPUs (AMD EPYC).", "r²SCAN single points that test a closed shell against spin-polarised states, in our DFT code (217 atoms): 819 s on 16 vCPUs (AMD EPYC).", "r²SCAN and HSE06 single points that test a closed shell against spin-polarised states, in our DFT code, 2 runs (65 atoms): 754 to 962 s each on 16 vCPUs (AMD EPYC)."]}